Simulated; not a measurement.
{"formula": "SnGe4O9", "space_group": "C2", "property": "band gap under pressure", "method": {"name": "r²SCAN, from cells of slightly less and more volume with the shape and atoms relaxed, at 0 K", "program": "dft", "known_error": "In our tests of r²SCAN on nine mostly stiff crystals without moments, the gap's dE/d ln V was on average 1.0 eV from the measured one and its dE/dP 7 meV per GPa, though a soft crystal's error per GPa can be many times that."}, "notes": ["The slopes leave out spin–orbit coupling, which can change them.", "The remaining notes are on the crystal's structure and ground state.", "The gap in r²SCAN is typically 20 to 30% too narrow, by our tests."], "caution": "Some of these results are doubtful; see the notes after them.", "structure": {"cell": {"a": 7.385, "b": 11.504, "c": 4.645, "beta": 114.76}, "sites": [["Sn", "2a", 0, 0, 0], ["Ge", "2a", 0, 0.708, 0], ["Ge", "2b", 0, 0.5318, 0.5], ["Ge", "4c", 0.2198, 0.3108, 0.3185], ["O", "2a", 0, 0.2709, 0], ["O", "4c", 0.1059, 0.8385, 0.8445], ["O", "4c", 0.1307, 0.5981, 0.8642], ["O", "4c", 0.1983, 0.4434, 0.4966], ["O", "4c", 0.22, 0.7045, 0.3933]], "relaxed_in": "r²SCAN", "starting_structure": "a calculated one from the Open Quantum Materials Database"}, "values": {"gap_slope_with_pressure_meV_per_GPa": null, "gap_slope_with_log_volume_eV": null, "least_direct_gap_slope_with_log_volume_eV": 1.79, "hydrostatic_bulk_modulus_GPa": 96.6}, "ground_state": {"method": "r²SCAN", "program": "dft", "energy_above_hull_meV_per_atom": 73, "band_gap_eV": 3.84, "band_gap_with_spin_orbit_eV": 3.81, "magnetic_order": "none"}, "notes_on_the_results": {"notes": ["With 2% less and more volume (steps of 0.02 in ln V), and the shape and atoms relaxed, the pressure changes by +2.05 and −1.81 GPa, which is a bulk modulus of 96.6 GPa. Each 1% of volume changes a by 0.37%, b by 0.52% and c by 0.09%, and the angles too.", "The r²SCAN gap changes by +17 meV when squeezed and by −33 meV when stretched. Those make no single slope. The squeezed side alone gives a dE/d ln V of −0.87 eV and the stretched side −1.66, and neither counts as a result.", "The least direct gap changes by −39 meV when squeezed and by +33 meV when stretched, so its dE/d ln V is 1.79 eV and its dE/dP is −18.6 meV per GPa.", "In this method a strain lowers the structure's energy, so it is mechanically unstable, and these results are for it with its symmetry kept."]}, "run_times": {"this_property": ["r²SCAN relaxation in a fixed cell, 7 runs (14 atoms, 224 k-points): from 14 s (4 steps) to 29 s (6 steps) on 16 vCPUs (AMD EPYC), summing to 2.6 min.", "r²SCAN single point with band energies, 3 runs (14 atoms): from 20 s (54 k-points, bands at 58 k-points) to 23 s (54 k-points, bands at 74 k-points) on 4 vCPUs (AMD EPYC), summing to 66 s.", "Together these used 47 vCPU-minutes."]}}